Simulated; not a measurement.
{"formula": "Fr4H3F", "space_group": "Pm-3m", "property": "refractive index and optical absorption", "method": {"name": "r²SCAN+rVV10 by independent particles, moved to HSE06's gap, without excitons, local fields, phonons or spin–orbit coupling", "program": "dft", "known_error": "In our tests on 54 crystals with direct gaps over 1.2 eV, it missed the refractive index measured below the gap by 3% on average, while Abbe numbers were about a quarter too high, and absorption near the edge was often only half the measured."}, "notes": ["The onsets share the error of HSE06's gap. In our tests on 150 semiconductors to which it gave 1 to 4 eV, HSE06 missed the measured gap by 0.3 eV on average, and was up to about 1 eV too narrow in ionic ones.", "The remaining notes are on the crystal's structure and ground state.", "Nearly all the compounds of Fr from which the hull is built are copies of like elements' compounds, so a missing competing phase is likelier than usual.", "The gap in r²SCAN+rVV10 is typically 20 to 30% too narrow, by our tests."], "caution": "Some of these results are doubtful; see the notes after them.", "values": {"refractive_index_at_long_wavelengths": 1.78, "electronic_permittivity": 3.17, "refractive_index_at_589_nm": 1.85, "abbe_number": null, "onset_of_direct_absorption_at_1_per_μm_eV": 2.78, "onset_above_band_gap_eV": 0.12, "onset_of_direct_absorption_at_10_per_μm_eV": 3.84, "direct_absorption_at_589_nm_per_μm": 0, "efficiency_of_an_ideal_solar_cell_0.5_μm_thick_by_direct_absorption_percent": 7.2}, "structure": {"cell": {"a": 6.285}, "sites": [["Fr", "1a", 0, 0, 0], ["Fr", "3c", 0, 0.5, 0.5], ["H", "3d", 0.5, 0, 0], ["F", "1b", 0.5, 0.5, 0.5]], "relaxed_in": "r²SCAN+rVV10", "starting_structure": "a guess, made by putting other elements into another crystal's structure, with its cell estimated from like compounds, by learned potentials and a fit to DFT's volumes"}, "ground_state": {"method": "r²SCAN+rVV10", "program": "dft", "energy_above_hull_meV_per_atom": 5, "magnetic_order": "none"}, "notes_on_the_results": {"notes": ["Every transition is moved up by 0.60 eV, which makes the least direct gap 2.67 eV, as in HSE06. That is also its band gap.", "The transition across r²SCAN+rVV10's least direct gap, at R, is allowed: its Kane energy 2|p|²/m is 1.30 eV, as a mean over polarisations. That is summed over the 3 transitions within about 0.03 eV of the lowest.", "Up to 10 eV, the mean ε₂, smoothed by 0.1 eV, has peaks of 1.6 at 4.5 eV, 2.6 at 6.1 eV, 3.0 at 7.7 eV and 1.6 at 8.6 eV.", "The index rises by 0.0753 from 656 to 486 nm, for an Abbe number of 11.3, which doesn't count, since the crystal absorbs at or near those wavelengths.", "Sunlight (AM1.5G) offers 4.3 mA/cm² above the band gap of 2.67 eV, of which a film 500 nm thick on a mirror, with no reflection at its front, absorbs 3.3. With only the radiative loss of a perfect absorber with that gap, a film's efficiency would be 7.2%."]}, "run_times": {"this_property": ["HSE06 single point (8 atoms, 54 k-points): 9 s on 16 vCPUs (Intel Xeon).", "r²SCAN+rVV10 single point with independent-particle optics, 2 runs (8 atoms, 5×5×5 k-mesh): 27 s (1 k-point for the optics, 16 empty bands) and 1.7 min (44 empty bands, k·p interpolation between the k-points) on 4 vCPUs (Intel Xeon).", "Together these used 11 vCPU-minutes."]}}